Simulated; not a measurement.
{"material": "amorphous SiO₂/largely crystalline HfO₂ with an oxide layer of 50% Ag and 50% Y, at 10.9×10¹⁴ cations/cm²", "family": "thinner and thicker dipole layers between amorphous silica and largely crystalline hafnia", "design": {"dopant": "Ag", "codopant": "Y", "share": 50, "cations": 12}, "added_cations_1e14_per_cm2": {"Ag": 5.44, "Y": 5.44}, "method": "Learned potentials made this structure. NEP89 quenched the two films, and PET-MAD relaxed them, and then, with every mass set to 25 u, melted the middle of the stack at 5000 K, held it at 3200 K for 4.5 ps, cooled it to 1400 K in 9 ps and then to 100 K, and relaxed it. r²SCAN at 500 eV (PAW, Γ point, dipole correction) then relaxed it for up to 12 steps, towards 0.12 eV/Å. Atoms tagged 0 stayed where the potentials put them, and those tagged 2 moved as one body. The undoped stacks' and crystalline oxides' values were calculated beforehand in the DFT code, with the same PAW files. A threshold shift is the vacuum step of a blank, which is the same stack with a layer of HfO₂, less this stack's. The blank's layer has as many cations as this one. What HSE06 adds to the blank is taken from a blank with eight. No cell was tested for whether bonds still join the silica to the hafnia.", "check_against_measurements": "At this dose the method failed its check. With La, Al and Y, mean shifts from the blank were 0.37 V off, where predicting no shift gives 0.29, though the three came out in the measured order. From the stack with no layer, which wasn't the check's zero, they were 0.20 V off. The measured values were interpolated or scaled from other doses, and the other elements and quantities are unchecked at this one. No measured shift was compared for Ag. Measured with Y alone, in other stacks: −0.14 V for 0.1 nm of its oxide, and −0.22 V for 0.7 nm (Zheng et al., IEEE Transactions on Electron Devices, 2022).", "limits": "There is no silicon channel, gate metal or fixed charge, and the layer was put at the interface by hand. The potentials have no explicit long-range electrostatics. PET-MAD's energies favour large dipoles more than r²SCAN's do, so it probably exaggerates differences between layers. The slab's free faces can set its gap. The melt's height is fixed by an assumed volume for each oxide, which the added thickness mostly repeats.", "note": "This is one small glass. Its step scatters from glass to glass by 0.6 to 1.2 V, depending on the layer, so only the mean of many is a prediction. A state's shares are as the DFT code divides it among the atoms, and another division would give other shares.", "zero_of_the_shifts": "The blank only adds HfO₂ to HfO₂, which should shift nothing, yet its vacuum step lies 0.41 ± 0.05 V from that of the stack with no layer, for an unknown cause. So the zero of these shifts is unsure by about that much, and those from the blank were mostly more negative than the measured ones.", "threshold_shift_of_all_cells_V": {"mean": -1.019, "standard_error": 0.088, "cells": 117, "mean_from_the_stack_with_no_layer": -0.579}, "r2SCAN": {"vacuum_step_hafnia_less_silica_eV": -1.324, "slab_gap_eV": 2.33, "highest_filled_state_shares": {"O": 0.43, "Si": 0.01, "Hf": 0.0, "Y": 0.01, "Ag": 0.54}, "lowest_empty_state_shares": {"O": 0.39, "Si": 0.02, "Hf": 0.03, "Y": 0.04, "Ag": 0.51}, "threshold_shift_V": -0.515, "largest_force_left_eV_per_angstrom": 0.088, "dopants": {"Ag": {"effective_coordination_number": 2.83, "oxygen_bond_angstrom": 2.228, "share_of_its_oxygens_on_Si": 0.64, "share_of_its_oxygens_on_Hf": 0.29}, "Y": {"effective_coordination_number": 5.3, "oxygen_bond_angstrom": 2.267, "share_of_its_oxygens_on_Si": 0.29, "share_of_its_oxygens_on_Hf": 0.62}}, "Si_O_Si_bridges": 44, "oxygens_on_one_Si": 8, "O_O_bonds": 0}, "structure_from_the_learned_potentials": {"cell_angstrom": [10.5, 10.5, 30.0], "elements": "O O O O O Si Si O O O O O O O Si O O Si O O O Si Si Si Si O O Si O O O Si O Si O O O O O O O Si O O O Si O Si O O Si Si O O Si O Si O O Si Si O O O Si O Si O O Si O Si O O O O Hf Hf O Hf Hf O O O O O O O O Hf O O Hf Hf O Hf O Hf Hf O O O Hf O Hf Hf O Hf O Hf O O O O Hf O Hf Hf O Hf O Hf O Hf O O O O O O O O O O O O O O O Hf Hf Hf O O O Y O Ag O O Y O Y O O Ag Ag O Y Y O O Ag O Y Ag Ag O", "tags": "000100001100000111100001011101001111100100100110101111101101001110011110211212212211111222212122211111211222112122121222111211122212112221212112111111111111111111111111", "positions_angstrom": [[8.595, 2.858, 5.238], [7.49, 2.323, 7.548], [4.572, 2.184, 7.832], [3.229, 6.492, 12.229], [8.938, 7.068, 8.489], [7.246, 3.088, 6.139], [4.482, 1.883, 6.243], [7.182, 4.684, 6.421], [8.216, 1.951, 12.014], [4.708, 0.013, 9.51], [0.291, 10.341, 7.902], [3.583, 8.041, 5.786], [9.866, 8.601, 6.196], [5.073, 6.066, 6.35], [10.054, 2.414, 5.84], [10.156, 4.374, 11.7], [2.19, 4.164, 12.379], [4.838, 1.633, 9.368], [3.618, 2.282, 10.229], [5.875, 2.416, 5.559], [7.478, 7.368, 6.387], [3.532, 6.531, 6.39], [8.811, 2.454, 8.47], [2.555, 7.917, 11.86], [6.568, 6.095, 6.924], [9.011, 3.788, 9.353], [2.168, 0.111, 10.137], [5.463, 3.323, 13.45], [2.935, 6.519, 7.91], [3.324, 5.019, 10.076], [10.207, 0.818, 5.502], [3.209, 9.513, 6.373], [4.762, 4.366, 12.376], [10.26, 8.998, 11.775], [0.206, 10.134, 12.795], [2.813, 1.261, 12.526], [8.956, 1.135, 9.362], [2.65, 5.409, 5.576], [6.499, 6.269, 8.545], [6.247, 1.923, 10.135], [4.184, 0.282, 5.998], [2.167, 3.931, 6.117], [0.769, 5.432, 9.504], [8.343, 9.506, 8.015], [10.048, 2.59, 7.45], [7.705, 6.808, 9.524], [5.704, 1.876, 12.726], [9.527, 10.202, 8.912], [8.585, 5.893, 10.561], [0.786, 3.398, 5.414], [3.41, 4.988, 11.71], [2.427, 1.47, 10.991], [9.926, 9.405, 10.23], [3.311, 8.342, 10.461], [0.8, 3.338, 12.192], [2.064, 4.099, 7.751], [3.331, 9.653, 9.524], [0.929, 7.837, 11.657], [1.741, 9.798, 5.778], [9.866, 4.883, 10.176], [8.673, 8.107, 7.22], [3.147, 9.31, 7.976], [8.825, 8.392, 12.3], [2.857, 8.871, 13.103], [7.271, 8.679, 11.885], [3.262, 2.797, 5.712], [2.335, 5.307, 8.822], [7.039, 7.952, 10.425], [6.832, 10.221, 11.689], [6.808, 1.359, 11.596], [6.375, 7.92, 13.009], [0.245, 10.005, 6.312], [3.994, 2.843, 24.696], [5.118, 6.366, 21.069], [7.71, 1.215, 18.964], [1.552, 2.842, 24.756], [8.951, 1.138, 20.636], [2.702, 4.592, 24.331], [9.202, 8.091, 22.742], [1.1, 9.916, 19.473], [0.113, 6.341, 23.232], [9.242, 9.847, 24.692], [7.638, 8.029, 19.022], [10.242, 6.351, 17.153], [2.553, 2.859, 20.912], [5.076, 9.841, 21.043], [10.366, 2.836, 21.107], [9.242, 2.846, 24.694], [6.8, 2.844, 24.749], [2.7, 1.091, 24.33], [6.481, 1.094, 22.931], [7.828, 9.876, 20.736], [7.948, 4.593, 24.323], [3.673, 4.605, 20.574], [1.552, 9.84, 24.755], [0.115, 2.843, 23.226], [9.204, 1.1, 22.738], [1.145, 2.791, 19.476], [3.741, 1.075, 20.62], [7.502, 1.048, 15.19], [9.725, 10.036, 16.658], [7.817, 2.869, 20.828], [2.701, 8.09, 24.332], [5.102, 1.042, 19.096], [8.486, 0.974, 16.983], [5.363, 6.344, 23.222], [6.477, 4.594, 22.932], [7.948, 8.093, 24.324], [10.307, 1.125, 19.088], [6.337, 2.852, 19.296], [3.954, 1.094, 22.744], [5.084, 4.694, 19.096], [6.801, 6.344, 24.748], [3.994, 9.846, 24.702], [8.967, 8.091, 20.654], [3.952, 8.098, 22.745], [3.7, 8.101, 20.572], [7.951, 1.094, 24.322], [1.23, 1.093, 22.94], [0.116, 9.841, 23.225], [10.303, 6.335, 20.97], [8.963, 4.594, 20.646], [6.919, 3.921, 13.905], [5.364, 2.843, 23.223], [10.355, 9.88, 21.106], [9.257, 2.738, 16.3], [2.311, 1.098, 19.047], [1.228, 4.594, 22.945], [1.554, 6.341, 24.762], [3.997, 6.344, 24.698], [7.444, 6.406, 16.752], [6.802, 9.844, 24.75], [5.122, 8.086, 19.089], [2.542, 9.83, 20.893], [9.199, 4.599, 22.739], [3.95, 4.598, 22.742], [9.242, 6.343, 24.703], [2.343, 8.321, 18.837], [1.229, 8.088, 22.943], [6.373, 9.842, 19.263], [5.363, 9.844, 23.226], [6.361, 6.368, 19.428], [5.069, 2.838, 21.005], [6.479, 8.095, 22.933], [4.585, 3.004, 14.811], [1.929, 0.053, 13.966], [1.036, 2.324, 10.949], [4.053, 3.834, 17.119], [10.209, 4.315, 19.02], [6.244, 2.744, 17.285], [1.025, 6.322, 18.982], [0.425, 2.738, 13.654], [5.495, 1.108, 16.04], [7.781, 6.344, 20.877], [10.234, 8.334, 19.07], [7.559, 5.562, 12.585], [2.447, 3.043, 14.619], [6.776, 10.084, 17.267], [8.646, 2.465, 14.027], [8.811, 4.706, 17.16], [2.631, 6.345, 20.601], [2.376, 4.325, 18.783], [6.902, 7.085, 14.884], [7.598, 4.649, 19.014], [8.912, 8.076, 17.191], [4.912, 9.03, 14.203], [3.192, 9.233, 17.14], [3.685, 10.403, 15.498]]}, "structure_after_r2SCAN": {"cell_angstrom": [10.5, 10.5, 30.0], "elements": "O O O O O Si Si O O O O O O O Si O O Si O O O Si Si Si Si O O Si O O O Si O Si O O O O O O O Si O O O Si O Si O O Si Si O O Si O Si O O Si Si O O O Si O Si O O Si O Si O O O O Hf Hf O Hf Hf O O O O O O O O Hf O O Hf Hf O Hf O Hf Hf O O O Hf O Hf Hf O Hf O Hf O O O O Hf O Hf Hf O Hf O Hf O Hf O O O O O O O O O O O O O O O Hf Hf Hf O O O Y O Ag O O Y O Y O O Ag Ag O Y Y O O Ag O Y Ag Ag O", "tags": "000100001100000111100001011101001111100100100110101111101101001110011110211212212211111222212122211111211222112122121222111211122212112221212112111111111111111111111111", "positions_angstrom": [[8.595, 2.858, 5.238], [7.49, 2.323, 7.548], [4.572, 2.184, 7.832], [3.197, 6.689, 12.244], [8.938, 7.068, 8.489], [7.246, 3.088, 6.139], [4.482, 1.883, 6.243], [7.182, 4.684, 6.421], [8.381, 2.143, 11.704], [4.707, 0.056, 9.534], [0.291, 10.341, 7.902], [3.583, 8.041, 5.786], [9.866, 8.601, 6.196], [5.073, 6.066, 6.35], [10.054, 2.414, 5.84], [10.258, 4.438, 11.751], [2.396, 4.304, 12.402], [4.889, 1.67, 9.347], [3.762, 2.379, 10.262], [5.875, 2.416, 5.559], [7.478, 7.368, 6.387], [3.532, 6.531, 6.39], [8.811, 2.454, 8.47], [2.433, 8.093, 11.994], [6.568, 6.095, 6.924], [9.038, 3.787, 9.367], [2.14, 0.344, 9.901], [5.784, 3.777, 13.202], [2.935, 6.519, 7.91], [3.352, 5.14, 10.06], [10.207, 0.818, 5.502], [3.209, 9.513, 6.373], [4.97, 4.746, 12.172], [10.155, 9.04, 11.762], [0.03, 10.283, 12.655], [2.765, 1.202, 12.4], [8.978, 1.133, 9.353], [2.65, 5.409, 5.576], [6.499, 6.269, 8.545], [6.332, 2.013, 9.986], [4.184, 0.282, 5.998], [2.167, 3.931, 6.117], [0.78, 5.443, 9.514], [8.343, 9.506, 8.015], [10.048, 2.59, 7.45], [7.708, 6.81, 9.527], [5.935, 2.256, 12.584], [9.527, 10.202, 8.912], [8.604, 5.904, 10.562], [0.786, 3.398, 5.414], [3.513, 5.231, 11.672], [2.491, 1.58, 10.884], [9.86, 9.33, 10.199], [3.149, 8.593, 10.596], [1.042, 3.473, 12.111], [2.064, 4.099, 7.751], [3.28, 9.768, 9.502], [0.81, 7.877, 11.764], [1.741, 9.798, 5.778], [9.879, 4.891, 10.19], [8.673, 8.107, 7.22], [3.147, 9.31, 7.976], [8.694, 8.455, 12.337], [2.585, 9.008, 13.296], [7.162, 8.862, 11.782], [3.262, 2.797, 5.712], [2.335, 5.307, 8.822], [7.045, 8.003, 10.39], [6.928, 10.434, 11.55], [6.944, 1.571, 11.444], [6.106, 8.324, 12.87], [0.245, 10.005, 6.312], [4.337, 3.396, 23.982], [5.408, 6.903, 20.338], [7.986, 1.667, 18.417], [1.895, 3.395, 24.042], [9.306, 1.666, 19.97], [3.044, 5.144, 23.616], [9.545, 8.644, 22.028], [1.424, 10.447, 18.729], [0.456, 6.894, 22.518], [9.585, 10.399, 23.978], [7.938, 8.633, 18.417], [10.251, 6.895, 16.447], [2.89, 3.425, 20.139], [5.416, 10.451, 20.332], [10.729, 3.363, 20.384], [9.585, 3.398, 23.98], [7.143, 3.396, 24.035], [3.044, 1.644, 23.615], [6.824, 1.647, 22.217], [8.184, 10.398, 20.166], [8.29, 5.146, 23.609], [3.997, 5.179, 19.864], [1.895, 10.392, 24.041], [0.458, 3.396, 22.512], [9.547, 1.652, 22.024], [1.446, 3.359, 18.727], [4.069, 1.636, 19.863], [7.86, 1.541, 14.746], [10.218, 10.597, 15.906], [8.178, 3.403, 20.179], [3.044, 8.643, 23.618], [5.397, 1.596, 18.249], [8.941, 1.536, 16.471], [5.706, 6.896, 22.508], [6.82, 5.147, 22.218], [8.291, 8.645, 23.61], [10.562, 1.666, 18.308], [6.719, 3.407, 18.668], [4.297, 1.647, 22.03], [5.381, 5.181, 18.374], [7.144, 6.897, 24.033], [4.337, 10.399, 23.987], [9.3, 8.621, 19.964], [4.296, 8.65, 22.031], [4.006, 8.604, 19.855], [8.294, 1.647, 23.607], [1.572, 1.645, 22.226], [0.46, 10.394, 22.511], [10.644, 6.89, 20.244], [9.294, 5.162, 19.96], [7.263, 4.394, 13.515], [5.706, 3.396, 22.509], [10.729, 10.445, 20.381], [9.68, 3.26, 15.777], [2.587, 1.655, 18.33], [1.57, 5.147, 22.23], [1.897, 6.894, 24.048], [4.34, 6.896, 23.984], [7.337, 6.916, 16.55], [7.145, 10.397, 24.036], [5.409, 8.657, 18.385], [2.896, 10.374, 20.123], [9.542, 5.152, 22.025], [4.293, 5.15, 22.028], [9.585, 6.895, 23.989], [2.609, 8.8, 18.136], [1.572, 8.64, 22.229], [6.744, 10.368, 18.679], [5.706, 10.397, 22.512], [6.691, 6.92, 18.622], [5.401, 3.337, 20.31], [6.822, 8.647, 22.219], [5.004, 3.545, 14.614], [1.572, 0.324, 13.977], [1.215, 2.592, 10.779], [4.155, 4.512, 16.434], [10.477, 4.859, 18.298], [7.005, 3.298, 16.687], [1.26, 6.865, 18.208], [0.702, 2.672, 13.472], [5.875, 1.64, 15.718], [8.113, 6.901, 20.149], [10.499, 8.918, 18.314], [8.081, 6.277, 12.906], [2.814, 2.977, 14.512], [7.291, 10.5, 16.683], [8.943, 2.909, 13.561], [8.905, 5.163, 16.515], [2.91, 6.88, 19.862], [2.636, 4.926, 18.049], [6.514, 7.606, 14.795], [7.891, 5.16, 18.438], [9.083, 8.704, 16.504], [4.771, 9.806, 13.762], [3.508, 9.819, 16.536], [3.828, 11.275, 15.103]]}, "run_times": ["melt and quench of 2 cells with the learned potential PET-MAD, 64 runs (168 atoms): 2,908 to 5,626 s each on 4 vCPUs (AMD EPYC, Intel Xeon).", "r²SCAN relaxation, 120 runs (168 atoms): 112 to 866 s each on 16 vCPUs (AMD EPYC, Intel Xeon).", "HSE06 single point, 4 runs (168 atoms): 666 to 1,757 s each on 16 vCPUs (AMD EPYC, Intel Xeon)."]}